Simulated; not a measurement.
{"reaction": "Sc(NHMe)3 → ScH(NHMe)2 + HN=CH2", "what": "β-Hydride elimination from NHMe in tris(methylamido)scandium, in the gas", "ligands": {"NHMe": "methylamido"}, "about": "Each species is calculated as one uncharged molecule in vacuum, in its lowest form found, whatever its form in a real solid, liquid or vapour. Molecules are chosen to fill series, and some have never been made.", "series": ["β-Hydride elimination from NHMe in M(NHMe)3, in the gas", "β-Hydride elimination from X in ScX3, in the gas"], "method": {"program": "The DFT code, in Gaussian basis sets, with all electrons and scalar relativity (X2C).", "structures": "Shapes, conformers and spins were searched with the learned potential OrbMol-v2. The lowest few of each spin were then relaxed in PBE0-D3(BJ), which also gave the harmonic vibrations. That used x2c-TZVPPall on C and H, and the energies' basis on other atoms.", "energies": "Single points on those structures, each with a search for lower electronic states, in x2c-TZVPPall (quadruple zeta from K on) with added diffuse functions, and with no counterpoise correction. Open shells are unrestricted, and so is a singlet where that lowers it. Each species has the spin that is lowest in ωB97M-V, which is the main method. ωB97M(2) is a double hybrid.", "CCSD(T)": "On restricted Hartree–Fock orbitals, in x2c-TZVPPall, plus MP2's change on going to x2c-QZVPPall with added diffuse functions. Hf to Hg instead have cc-pwCVTZ-PP and cc-pwCVQZ-PP, with core potentials. The valence is correlated, with any shells just under it, and the rest is frozen. It isn't extrapolated to a complete basis.", "thermal_terms": "An ideal gas at 1 bar, of rigid rotors with PBE0-D3(BJ)'s unscaled harmonic vibrations. The entropy of modes under about 100 cm⁻¹ is damped by Grimme's formula. Only one conformer counts, so entropies and free energies of floppy molecules are rough. All the methods share these terms, and the spin–orbit shift.", "charges_and_bond_orders": "Intrinsic charges and spin populations come from the DFT code's own form of intrinsic atomic orbitals, and bond orders are Wiberg–Mayer indices in similar orbitals.", "spin_orbit_coupling": "Only degenerate radicals' first-order lowering is counted, from their PBE0 orbitals, or for a free atom from the DFT code's built-in PBE atom."}, "check_against_measurements": "This kind of step is unchecked, as the check had no such case. On 16 measured enthalpies of reductive elimination (of H2, CH4, SiH4 or a halogen, mostly from groups 13 and 14), ωB97M-V is off by a mean of 11 kJ/mol (3.7%), and passes the marks that were set beforehand.", "check_of_the_search": "Of 139 random reactions that were searched again, with 2.5 times the effort and other random starts, 0 of 263 species and 2 of 32 saddles came out over 4 kJ/mol lower. The largest fall in a barrier was 41 kJ/mol (13%). The reaction enthalpies moved by a mean of 0.1 kJ/mol (0.04%). That leaves out 1 whose repeat hadn't ended.", "products_less_reactants": {"enthalpy_at_298_K_kJ_per_mol": {"ωB97M-V": 205.0, "PBE0-D3(BJ)": 222.0, "r²SCAN-D4": 219.4, "ωB97M(2)": 210.5, "CCSD(T)": 210.2}, "agreement": "The 5 values agree on its sign. They span 17 kJ/mol, or 8% of ωB97M-V's.", "its_parts_kJ_per_mol": {"ωB97M-V electronic energy": 224.6, "spin–orbit shift": 0.0, "PBE0-D3(BJ) zero-point energy": -21.1, "heating to 298 K": 1.5}, "PBE0-D3(BJ)_entropy_at_298_K_J_per_mol_K": 154, "ωB97M-V_Gibbs_energy_at_1_bar_kJ_per_mol": {"298 K": 159, "500 K": 126, "700 K": 93}, "D3(BJ)_dispersion's_part_of_PBE0's_value_kJ_per_mol": 7.3}, "barrier": {"path": "One step, in the reactant's spin, in which a hydrogen moves from the ligand's β carbon to the centre, through a four-membered ring. No other mechanism was searched, and one may be faster.", "search": "It's the lowest found in 32 tries with the learned potential OrbMol-v2, refined in PBE0-D3(BJ). It was followed downhill to both sides in PBE0-D3(BJ) too.", "check_against_measurements": "This reaction counts as unchecked, as the check had too few cases like it. A check on 9 measured activation energies (of β-hydride elimination from alkyls of B, Al and Ga, and of the decay of SiH4, Si2H6 and GeH4) missed its marks, as only 5 gave a saddle in PBE0. With ωB97M-V added for such saddles, 9 of the same cases give one, and ωB97M-V is off by a mean of 10 kJ/mol (6.3%), and most on Si2H6, whose saddle lies under its products. Its changes between like molecules are 83% off, and too few are clear for a verdict.", "notes": ["In enthalpy the saddle lies below the separate products, so parting those takes more than this barrier."], "from_the_separate_reactants_to_the_saddle_without_tunnelling": {"enthalpy_at_298_K_kJ_per_mol": {"ωB97M-V": 127.0, "PBE0-D3(BJ)": 137.1, "r²SCAN-D4": 128.7, "ωB97M(2)": 128.8, "CCSD(T)": 124.3}, "agreement": "The 5 values agree on its sign. They span 13 kJ/mol, or 10% of ωB97M-V's.", "its_parts_kJ_per_mol": {"ωB97M-V electronic energy": 143.1, "spin–orbit shift": 0.0, "PBE0-D3(BJ) zero-point energy": -15.1, "heating to 298 K": -1.1}, "PBE0-D3(BJ)_entropy_at_298_K_J_per_mol_K": -4, "ωB97M-V_Gibbs_energy_at_1_bar_kJ_per_mol": {"298 K": 128, "500 K": 129, "700 K": 130}, "D3(BJ)_dispersion's_part_of_PBE0's_value_kJ_per_mol": -1.8}, "saddle_in_PBE0-D3(BJ)": {"imaginary_wavenumber_cm⁻¹": 261, "breaking": [{"bond": "C–H", "length_Å": 2.37, "order": 0.12}, {"bond": "Sc–N", "length_Å": 2.254, "order": 0.36}], "forming": [{"bond": "Sc–H", "length_Å": 1.92, "order": 0.62}], "moving_hydrogen's_intrinsic_charge_e": -0.44, "centre's_intrinsic_charge_e": 1.23, "atoms_Å": "Sc 0.000 0.000 0.000; C -1.983 -1.444 1.235; N -1.105 -1.916 0.433; H -2.638 -0.644 0.905; H -0.856 0.608 1.608; H -2.178 -1.849 2.228; H -0.569 -2.679 0.834; C -1.862 1.596 -1.784; N -0.579 0.943 -1.654; H -2.486 1.172 -2.582; H -1.783 2.676 -1.967; H -2.431 1.493 -0.851; H -0.038 1.041 -2.503; C 2.848 -0.754 -0.958; N 1.911 -0.545 0.124; H 3.285 -1.761 -0.961; H 2.341 -0.633 -1.921; H 3.680 -0.038 -0.952; H 2.377 -0.637 1.019"}}, "rates": {"method": "Transition-state theory for this one path, with no tunnelling or recrossing. It's capped where the step or its reverse would outrun the collisions of hard spheres 5 Å across. It's the forward rate alone, in the high-pressure limit, so a small molecule at a reactor's pressure can be far slower, and a surface far faster. The rates aren't checked against measurements, and an error of 10 kJ/mol changes one 8-fold at 300 °C. The methods share their entropies, whose error can be tenfold too, and isn't in the spread.", "200 °C": {"log10_of_the_rate_per_s": {"ωB97M-V": -4.5, "PBE0-D3(BJ)": -6.4, "r²SCAN-D4": -6.1, "ωB97M(2)": -5.1, "CCSD(T)": -5.1}, "spread_across_methods_in_powers_of_ten": 1.9, "in_ωB97M-V": {"set_by": "the products' parting", "ΔH_kJ_per_mol": 204, "log10_of_the_prefactor_of_exp(−ΔH/RT)_per_s": 18.0}}, "300 °C": {"log10_of_the_rate_per_s": {"ωB97M-V": -0.5, "PBE0-D3(BJ)": -2.1, "r²SCAN-D4": -1.8, "ωB97M(2)": -1.0, "CCSD(T)": -1.0}, "spread_across_methods_in_powers_of_ten": 1.5, "in_ωB97M-V": {"set_by": "the products' parting", "ΔH_kJ_per_mol": 203, "log10_of_the_prefactor_of_exp(−ΔH/RT)_per_s": 18.0}}, "400 °C": {"log10_of_the_rate_per_s": {"ωB97M-V": 2.3, "PBE0-D3(BJ)": 1.0, "r²SCAN-D4": 1.1, "ωB97M(2)": 1.8, "CCSD(T)": 1.9}, "spread_across_methods_in_powers_of_ten": 1.3, "in_ωB97M-V": {"set_by": "the products' parting", "ΔH_kJ_per_mol": 202, "log10_of_the_prefactor_of_exp(−ΔH/RT)_per_s": 18.0}}}, "species": [{"species": "Sc(NHMe)3", "name": "tris(methylamido)scandium", "formula": "C3H12N3Sc", "spin": "singlet", "starts_relaxed": {"by the learned potential": 32, "by DFT, until clearly higher": 2}, "in_PBE0-D3(BJ)": {"bonds_to_the_centre": [{"ligand": "NHMe", "count": 3, "distances_Å": {"Sc–N": 1.996}, "bond_order": 0.92, "relaxed_force_constant_N_per_m": 258, "ligand's_intrinsic_charge_e": -0.45}], "angles_degrees": {"N–Sc–N": [119, 122]}, "centre's_charge_e": {"intrinsic": 1.35, "Bader": 1.98}, "dipole_moment_D": 0.43, "highest_filled_level_eV": -6.01, "orbital_gap_eV": 5.02, "zero_point_energy_kJ_per_mol": 417.8, "entropy_at_298_K_J_per_mol_K": 455, "strongest_harmonic_infrared_bands_[cm⁻¹,km/mol]": [[519, 255], [573, 175], [604, 209], [1120, 236], [2984, 377]], "atoms_Å": "Sc 0.000 0.000 0.000; C -2.599 -0.616 1.673; N -1.204 -0.834 1.357; H -3.218 -1.510 1.524; H -3.015 0.162 1.026; H -2.756 -0.278 2.706; H -0.823 -1.549 1.966; C -1.927 2.016 -1.467; N -0.631 1.404 -1.273; H -2.334 1.853 -2.473; H -1.921 3.099 -1.289; H -2.653 1.591 -0.766; H 0.034 1.796 -1.930; C 2.949 -0.134 -0.974; N 1.904 -0.589 -0.082; H 3.355 -0.935 -1.605; H 2.556 0.628 -1.656; H 3.794 0.327 -0.447; H 2.269 -1.293 0.548"}}, {"species": "ScH(NHMe)2", "name": "hydridobis(methylamido)scandium", "formula": "C2H9N2Sc", "spin": "singlet", "starts_relaxed": {"by the learned potential": 32, "by DFT, until clearly higher": 3}, "in_PBE0-D3(BJ)": {"bonds_to_the_centre": [{"ligand": "H", "count": 1, "distances_Å": {"Sc–H": 1.864}, "bond_order": 0.77, "relaxed_force_constant_N_per_m": 126, "ligand's_intrinsic_charge_e": -0.46}, {"ligand": "NHMe", "count": 2, "distances_Å": {"Sc–N": 1.974}, "bond_order": 0.98, "relaxed_force_constant_N_per_m": 271, "ligand's_intrinsic_charge_e": -0.42}], "angles_degrees": {"H–Sc–N": [119], "N–Sc–N": [122]}, "centre's_charge_e": {"intrinsic": 1.3, "Bader": 1.95}, "dipole_moment_D": 1.95, "highest_filled_level_eV": -6.44, "orbital_gap_eV": 5.17, "zero_point_energy_kJ_per_mol": 291.6, "entropy_at_298_K_J_per_mol_K": 381, "strongest_harmonic_infrared_bands_[cm⁻¹,km/mol]": [[217, 175], [534, 303], [643, 368], [1488, 574], [2994, 200]], "atoms_Å": "Sc 0.000 0.000 0.000; H -1.204 -1.351 0.447; C 0.465 3.056 0.635; N -0.245 1.802 0.767; H 0.876 3.413 1.587; H -0.162 3.858 0.226; H 1.311 2.938 -0.048; H -1.034 1.912 1.398; C 2.575 0.379 -1.780; N 1.486 -0.402 -1.236; H 2.545 0.447 -2.874; H 3.560 -0.013 -1.502; H 2.526 1.404 -1.401; H 1.532 -1.356 -1.584"}}, {"species": "HN=CH2", "name": "methanimine", "formula": "CH3N", "smiles": "C=N", "spin": "singlet"}], "run_times": ["search over shapes, conformers and spins, with the learned potential OrbMol-v2, 3 runs (5 to 19 atoms): 16 to 130 s each on 4 vCPUs (AMD EPYC).", "PBE0-D3(BJ) relaxations and vibrations, in the DFT code (19 atoms): 221 s on 8 vCPUs (AMD EPYC).", "single points in four functionals, with PBE0's charges and bond orders, in the DFT code, 2 runs (19 atoms): 95 to 110 s each on 8 vCPUs (AMD EPYC).", "PBE0-D3(BJ) relaxations and vibrations, in the DFT code, 2 runs (5 to 14 atoms): 31 to 365 s each on 4 vCPUs (AMD EPYC).", "single points in four functionals, with PBE0's charges and bond orders, in the DFT code, 2 runs (5 to 14 atoms): 21 to 154 s each on 4 vCPUs (AMD EPYC).", "CCSD(T) in a triple-zeta basis, and MP2 in a quadruple-zeta one, in the DFT code, 3 runs (14 to 19 atoms): 59 to 347 s each on 16 vCPUs (AMD EPYC).", "CCSD(T) in a triple-zeta basis, and MP2 in a quadruple-zeta one, in the DFT code (5 atoms): 10 s on 4 vCPUs (AMD EPYC).", "search for the saddle point, with the learned potential OrbMol-v2 (19 atoms): 379 s on 4 vCPUs (AMD EPYC).", "PBE0-D3(BJ) saddle search and vibrations, in the DFT code (19 atoms): 406 s on 8 vCPUs (AMD EPYC)."]}